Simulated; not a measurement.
{"series": "RuCl2(CO)3* + Al* → RuCl(CO)3* + AlCl* on Ru(0001)", "what_changes": "the layer that covers the face", "about": "These values are gathered from the members' own records, and the series may have further members that aren't given here. A pair of members is compared in the methods that have both. The methods disagree on it if two put it in opposite orders, each by more than any stated margin, and it's otherwise too close to tell if one is within that margin. Signs are counted likewise. A percentage is null where the mean size is within the margin. Agreement between methods doesn't show that they're right.", "quantities": [{"quantity": "the top above the reactants, in eV", "methods_and_checks": ["Plane-wave PAW DFT. rev-vdW-DF2 made the structures and vibrations, from starts that learned potentials proposed, and r²SCAN+rVV10, optB88-vdW and RPBE are single points on those structures. optB88-vdW is close kin to rev-vdW-DF2, so their agreement shows little. RPBE has no dispersion, so it binds large fragments too weakly, to the slab and to each other. A star marks what is adsorbed. Energies are electronic, with no zero-point energy unless they say so. PET-MAD ran with D3 dispersion. A covered cell keeps its whole layer, and no barrier to getting through that is counted. Against 15 barriers of small molecules on Ru, Rh, Ir and NiAl, derived from measurements (three are those of functionals that match molecular beams, one of them RPBE), the mean absolute error was 0.41 eV (46% of the mean size) in rev-vdW-DF2, 0.50 (55%) in r²SCAN+rVV10, 0.35 (39%) in optB88-vdW and 0.16 (18%) in RPBE. On average rev-vdW-DF2 put the 7 from the gas 0.56 eV (77%) too low, the 5 splittings on the surface 0.29 eV (31%) too low and the 3 recombinations 0.28 eV (22%) too high. In rev-vdW-DF2, 29 differences between them of over 0.2 eV (0.87 on average) were 58% off, and 86% had the right sign. So rev-vdW-DF2 missed our pass mark (0.2 eV and 25%, with differences under 50% off and 85% right in sign). RPBE met it. Trends between faces are barely tested. No measured case had a halogen, a precursor or a large ligand, or was on Mo or a silicide. That check is of clean faces. Among spectators only two values were checked, water's binding among O on Ru and CO's barrier to burning among O on Rh (with 0.44 of a layer, against the measured 0.5), and the mean absolute error was 0.18 eV (20% of the mean size) in rev-vdW-DF2, 0.33 (37%) in r²SCAN+rVV10, 0.18 (21%) in optB88-vdW and 0.27 (30%) in RPBE. These are too few for a pass."], "members": [{"member": "none", "rev-vdW-DF2": 0.27, "r²SCAN+rVV10": 0.33, "optB88-vdW": 0.27, "RPBE": 0.24}, {"member": "Al*, 21 in the cell, or 13.2 a nm²", "note": "On the lowest proposed path DFT couldn't converge this step's saddle, so the barrier is only an estimate, which may be too high or too low. Its own record lists doubts.", "rev-vdW-DF2": 0.22, "r²SCAN+rVV10": 0.33, "optB88-vdW": 0.25, "RPBE": 0.02}], "agreement": {"margin": 0.05, "all methods but RPBE": {"on_each_member's_sign": {"agree": 2, "disagree": 0}, "on_each_pair's_order": {"agree": 0, "disagree": 0, "too_close_to_tell": 1}}, "all methods": {"on_each_member's_sign": {"agree": 1, "disagree": 0, "too_close_to_tell": 1}, "on_each_pair's_order": {"agree": 0, "disagree": 0, "too_close_to_tell": 1}}, "r²SCAN+rVV10 against rev-vdW-DF2": {"on_each_member's_sign": {"agree": 2, "disagree": 0}, "on_each_pair's_order": {"agree": 0, "disagree": 0, "too_close_to_tell": 1}, "mean_difference": 0.085, "mean_absolute_difference_as_percent_of_the_mean_size": 34.7, "mean_absolute_difference_in_changes_between_members_as_percent_of_their_mean_size": 100.0}, "optB88-vdW against rev-vdW-DF2": {"on_each_member's_sign": {"agree": 2, "disagree": 0}, "on_each_pair's_order": {"agree": 0, "disagree": 0, "too_close_to_tell": 1}, "mean_difference": 0.015, "mean_absolute_difference_as_percent_of_the_mean_size": 6.1, "mean_absolute_difference_in_changes_between_members_as_percent_of_their_mean_size": 60.0}, "RPBE against rev-vdW-DF2": {"on_each_member's_sign": {"agree": 1, "disagree": 0, "too_close_to_tell": 1}, "on_each_pair's_order": {"agree": 0, "disagree": 0, "too_close_to_tell": 1}, "mean_difference": -0.115, "mean_absolute_difference_as_percent_of_the_mean_size": 46.9, "mean_absolute_difference_in_changes_between_members_as_percent_of_their_mean_size": 340.0}}}]}